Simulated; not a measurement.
{"formula": "Ru2NbAl", "space_group": "Fm-3m", "property": "surface energy and work function", "of": {"face": "(1 0 0)", "terminations": ["2 Ru, with NbAl at 1.54 Å beneath it as cut", "NbAl, with 2 Ru at 1.54 Å beneath it as cut"]}, "method": {"name": "r²SCAN on a slab", "program": "dft", "known_error": "In our r²SCAN tests, work functions were 0.2 eV too low on average and up to 0.7 (37 faces of 16 crystals), and five elements' mean surface energies within 21% of measurement; compounds' are untested."}, "notes": ["The surface stress is rough: in our test on one face of a metal, it went from 0.8 to 1.9 N/m with the mesh and the thickness.", "The cut breaks 21.1 Ru–Al (2.66 Å), 21.1 Ru–Nb (2.66 Å), 10.6 Nb–Al (3.08 Å) and 10.6 Ru–Ru (3.08 Å) bonds per nm², for the two new faces together.", "The slab's two sides differ, so its energy and stress are their means, and any pair of numbers is in the order of the terminations.", "The slab is bare and stoichiometric. A learned potential (PET-OMat) chose its cut and starting positions, from which r²SCAN relaxed it, with its middle held. A reconstruction may have been missed, and no other thickness was tried."], "structure": {"cell": {"a": 6.154}, "sites": [["Ru", "8c", 0.25, 0.25, 0.25], ["Nb", "4a", 0, 0, 0], ["Al", "4b", 0.5, 0.5, 0.5]], "relaxed_in": "r²SCAN", "starting_structure": "a measured one from the Crystallography Open Database", "slab": {"atoms": 20, "thickness_A": 15.4, "surface_cell": {"a": 4.35, "b": 4.35, "gamma": 90.0}}}, "values": {"mean_surface_energy_J_per_m2": 3.3, "work_function_eV": [3.96, 4.1], "mean_tensile_surface_stress_averaged_over_directions_N_per_m": 3.4, "outer_atoms_move_out_from_slab_middle_A": [{"Ru": -0.21}, {"Nb": -0.04, "Al": 0.0}]}, "ground_state": {"method": "r²SCAN", "program": "dft", "energy_above_hull_meV_per_atom": 0, "magnetic_order": "none"}, "notes_on_the_results": {"notes": ["Another cut of this face gives 3.13 J/m²."]}, "run_times": {"this_property": ["The learned potential PET-OMat, first guess at the structure, which DFT may not use (4 atoms): 9 s on 4 vCPUs (AMD EPYC).", "The learned potential PET-OMat, screening and relaxations of candidate slabs, 3 runs (at most 112 atoms): from 19 s (1 face) to 61 s (8 faces) on 16 vCPUs, summing to 1.8 min.", "r²SCAN relaxation in a fixed cell, 6 runs (cell with vacuum): from 16 s (16 atoms, 81 k-points, 5 steps) to 78 s (32 atoms, 45 k-points, 6 steps) on 16 vCPUs (AMD EPYC), summing to 3.8 min.", "r²SCAN single point, 6 runs: from 16 s (20 atoms, 169 k-points, cell with vacuum) to 1.8 min (32 atoms, 104 k-points, cell with vacuum) on 16 vCPUs, summing to 5.1 min.", "r²SCAN single point, 5 runs: from 15 s (4 atoms, 3,211 k-points) to 58 s (4 atoms, 3,510 k-points) on 4 vCPUs (AMD EPYC), summing to 3.2 min.", "Together these used 3.1 vCPU-hours.", "These runs were for 6 cuts of its faces together."]}}